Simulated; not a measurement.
{"formula": "Ag3RuF7", "space_group": "Cm", "property": "orbital make-up of the electronic states", "method": {"name": "r²SCAN, with Löwdin's projections of the states", "program": "our DFT code", "known_error": "In our tests on 61 crystals, our DFT code and VASP agreed within 0.05 eV on a centre and 1 point on a share nine times in ten, but another choice of orbitals often changes a share by 10 to 60% of itself, and typically moves a centre by 0.1 eV, or by 0.3 for an early metal's d and 0.7 for a metal's p."}, "notes": ["Our DFT code projects the states on free atoms' orbitals, made orthogonal by Löwdin's method, and our own script averages over energy, so counts and shares are approximate.", "A shell's centre is the mean energy of the middle 80% of its filled states, over all its element's atoms, and its marks are the means around their 10% and 90% points. Its count includes its share of the bonds, so a formally empty shell has one too.", "What a shell has below the lowest energy that is counted, as in the 2s bands of N, O and F, is left out, so its count can be short.", "Energies are from the valence-band top, and states are counted down to −12 eV. A shell may have gaps between its marks, so its centre is a mean and needn't be a level. Weight in a distant band can pull a mark far out, and the centre too.", "The shares of the highest filled and the lowest empty state are means over any states that are degenerate with them. Those within 0.3 eV can differ, since a flatter band nearby can outweigh that state.", "The rest of the states lies in shells that aren't named, such as most elements' outer s, or in no orbital, as between the atoms. Most metals' empty p shells aren't projected on, so their neighbours' counts and shares take in part of that weight.", "The remaining notes are on the crystal's structure and ground state.", "r²SCAN puts Cu's and Ag's filled d levels too high, so such a compound's gap is typically 1 to 2 eV too narrow, and can close."], "values": {"filled_shells": {"Ag 4d": {"electrons_per_atom": 9.9, "centre_eV": -1.64, "lower_mark_eV": -3.3, "upper_mark_eV": -0.9}, "Ru 4d": {"electrons_per_atom": 5.7, "centre_eV": -2.92, "lower_mark_eV": -6.9, "upper_mark_eV": -0.1}, "F 2p": {"electrons_per_atom": 5.6, "centre_eV": -4.91, "lower_mark_eV": -6.7, "upper_mark_eV": -2.5}}, "shares_within_0.3_eV_of_the_valence_band_top_percent": {"Ru 4d": 62, "F 2p": 25, "Ag 4d": 11, "the rest": 3}, "shares_within_0.3_eV_of_the_conduction_band_bottom_percent": {"Ru 4d": 62, "F 2p": 29, "Ag 4d": 4, "the rest": 5}, "shares_of_the_highest_filled_state_percent": {"Ru 4d": 54, "F 2p": 27, "Ag 4d": 17, "the rest": 1}, "shares_of_the_lowest_empty_state_percent": {"Ru 4d": 63, "F 2p": 26, "Ag 4d": 3, "the rest": 8}}, "structure": {"cell": {"a": 7.731, "b": 7.372, "c": 6.245, "beta": 121.63}, "sites": [["Ag", "2a", 0, 0, 0], ["Ag", "4b", 0.002, 0.2347, 0.4359], ["Ru", "2a", 0.4604, 0, 0.923], ["F", "2a", 0.1583, 0, 0.7362], ["F", "2a", 0.3723, 0, 0.1783], ["F", "2a", 0.6384, 0, 0.7887], ["F", "4b", 0.1398, 0.3135, 0.1646], ["F", "4b", 0.3644, 0.2241, 0.7075]], "relaxed_in": "r²SCAN", "starting_structure": "a calculated one from the Alexandria database"}, "ground_state": {"method": "r²SCAN", "program": "our DFT code", "energy_above_hull_meV_per_atom": 74, "magnetic_order": "none"}, "run_times": {"this_property": ["Our DFT code, r²SCAN single point with density of states (11 atoms, 6×6×6 k-mesh, 11×11×11 k-mesh for the density of states): 27 s on 16 vCPUs (AMD EPYC)."]}}